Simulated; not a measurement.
{"series": "The Al–Re system: Hall coefficients", "what_changes": "the structure, and the share of Re where the formulas differ", "about": "These values are gathered from the members' own records, and the series may have further members that aren't given here. A pair of members is compared in the methods that have both. The methods disagree on it if two put it in opposite orders, each by more than any stated margin, and it's otherwise too close to tell if one is within that margin. Signs are counted likewise. A percentage is null where the mean size is within the margin. Agreement between methods doesn't show that they're right.", "quantities": [{"quantity": "the mean weak-field Hall coefficient at 295 K, for equal mean free paths, in 1e-10 m³/C", "methods_and_checks": ["Plane-wave PAW DFT, on perfect crystals at zero pressure, some of which may really be disordered, or stable only at another pressure or temperature. The main method is r²SCAN. Every method takes the main one's 0 K lattice. The transport is semiclassical, and the scattering isn't calculated: all states are assumed to have equal paths. The mean is a third of the Hall tensor's trace, and is negative for electrons. Our Hall coefficients missed their lab check, which was fixed beforehand for equal paths. In 15 nonmagnetic compounds at room temperature, two of them silicides and none an aluminide, the main method's differed from the measured ones by a median 59%, with one sign wrong, and 5 of 14 elements' signs were wrong too. For equal times the compounds' differed by 57%, with no sign wrong. With the phonons' own scattering they differed by 39%, with no sign wrong, in the 14 that gave a value. Most of the measurements are of films or were read off figures, and three doubtful ones were left out. Other studies of three of our worst misses, which we looked for only afterwards, differ from those used by up to tenfold and lie nearer to ours, so these figures may overstate our errors up to twofold."], "members": [{"member": "ReAl12 (Im-3)", "r²SCAN": 9.14, "PBEsol": 8.43, "LAK": 9.36, "HSE06": 9.69, "r²SCAN with spin–orbit coupling": 9.51}, {"member": "Al6Re (Cmcm)", "note": "In HSE06 the program warned of a possible lower state, with a gap or unpaired spins, though true metals can get that warning too. None was searched for. The mean Hall coefficient's sign depends on the scattering: r²SCAN's for equal paths is the opposite of that for equal times, and so may be wrong. In r²SCAN its ρλ differs 2.3-fold between directions, so a polycrystal's Hall coefficient can lie far from this mean.", "r²SCAN": -0.587, "PBEsol": -0.735, "LAK": -0.979, "HSE06": -1.61, "r²SCAN with spin–orbit coupling": 0.108}], "agreement": {"margin": 0.05, "all methods": {"on_each_member's_sign": {"agree": 1, "disagree": 1}, "on_each_pair's_order": {"agree": 1, "disagree": 0}}, "PBEsol against r²SCAN": {"on_each_member's_sign": {"agree": 2, "disagree": 0}, "on_each_pair's_order": {"agree": 1, "disagree": 0}, "mean_difference": -0.429, "mean_absolute_difference_as_percent_of_the_mean_size": 8.8, "mean_absolute_difference_in_changes_between_members_as_percent_of_their_mean_size": 5.8}, "LAK against r²SCAN": {"on_each_member's_sign": {"agree": 2, "disagree": 0}, "on_each_pair's_order": {"agree": 1, "disagree": 0}, "mean_difference": -0.086, "mean_absolute_difference_as_percent_of_the_mean_size": 6.3, "mean_absolute_difference_in_changes_between_members_as_percent_of_their_mean_size": 6.3}, "HSE06 against r²SCAN": {"on_each_member's_sign": {"agree": 2, "disagree": 0}, "on_each_pair's_order": {"agree": 1, "disagree": 0}, "mean_difference": -0.237, "mean_absolute_difference_as_percent_of_the_mean_size": 16.2, "mean_absolute_difference_in_changes_between_members_as_percent_of_their_mean_size": 16.2}, "r²SCAN with spin–orbit coupling against r²SCAN": {"on_each_member's_sign": {"agree": 1, "disagree": 1}, "on_each_pair's_order": {"agree": 1, "disagree": 0}, "mean_difference": 0.532, "mean_absolute_difference_as_percent_of_the_mean_size": 10.9, "mean_absolute_difference_in_changes_between_members_as_percent_of_their_mean_size": 3.3}}}, {"quantity": "the mean weak-field Hall coefficient at 295 K, for equal relaxation times, in 1e-10 m³/C", "methods_and_checks": ["Plane-wave PAW DFT, on perfect crystals at zero pressure, some of which may really be disordered, or stable only at another pressure or temperature. The main method is r²SCAN. Every method takes the main one's 0 K lattice. The transport is semiclassical, and the scattering isn't calculated: all states are assumed to have equal times. The mean is a third of the Hall tensor's trace, and is negative for electrons. Our Hall coefficients missed their lab check, which was fixed beforehand for equal paths. In 15 nonmagnetic compounds at room temperature, two of them silicides and none an aluminide, the main method's differed from the measured ones by a median 59%, with one sign wrong, and 5 of 14 elements' signs were wrong too. For equal times the compounds' differed by 57%, with no sign wrong. With the phonons' own scattering they differed by 39%, with no sign wrong, in the 14 that gave a value. Most of the measurements are of films or were read off figures, and three doubtful ones were left out. Other studies of three of our worst misses, which we looked for only afterwards, differ from those used by up to tenfold and lie nearer to ours, so these figures may overstate our errors up to twofold."], "members": [{"member": "ReAl12 (Im-3)", "r²SCAN": 8.26, "PBEsol": 7.85, "LAK": 8.51, "HSE06": 9.0, "r²SCAN with spin–orbit coupling": 8.5}, {"member": "Al6Re (Cmcm)", "note": "In HSE06 the program warned of a possible lower state, with a gap or unpaired spins, though true metals can get that warning too. None was searched for. The mean Hall coefficient's sign depends on the scattering: r²SCAN's for equal paths is the opposite of that for equal times, and so may be wrong. In r²SCAN its ρλ differs 2.3-fold between directions, so a polycrystal's Hall coefficient can lie far from this mean.", "r²SCAN": 0.724, "PBEsol": 0.886, "LAK": 0.173, "HSE06": -0.139, "r²SCAN with spin–orbit coupling": 0.136}], "agreement": {"margin": 0.05, "all methods": {"on_each_member's_sign": {"agree": 1, "disagree": 1}, "on_each_pair's_order": {"agree": 1, "disagree": 0}}, "PBEsol against r²SCAN": {"on_each_member's_sign": {"agree": 2, "disagree": 0}, "on_each_pair's_order": {"agree": 1, "disagree": 0}, "mean_difference": -0.124, "mean_absolute_difference_as_percent_of_the_mean_size": 6.4, "mean_absolute_difference_in_changes_between_members_as_percent_of_their_mean_size": 7.6}, "LAK against r²SCAN": {"on_each_member's_sign": {"agree": 2, "disagree": 0}, "on_each_pair's_order": {"agree": 1, "disagree": 0}, "mean_difference": -0.15, "mean_absolute_difference_as_percent_of_the_mean_size": 8.9, "mean_absolute_difference_in_changes_between_members_as_percent_of_their_mean_size": 10.6}, "HSE06 against r²SCAN": {"on_each_member's_sign": {"agree": 1, "disagree": 1}, "on_each_pair's_order": {"agree": 1, "disagree": 0}, "mean_difference": -0.0615, "mean_absolute_difference_as_percent_of_the_mean_size": 17.8, "mean_absolute_difference_in_changes_between_members_as_percent_of_their_mean_size": 21.3}, "r²SCAN with spin–orbit coupling against r²SCAN": {"on_each_member's_sign": {"agree": 2, "disagree": 0}, "on_each_pair's_order": {"agree": 1, "disagree": 0}, "mean_difference": -0.174, "mean_absolute_difference_as_percent_of_the_mean_size": 9.2, "mean_absolute_difference_in_changes_between_members_as_percent_of_their_mean_size": 11.0}}}, {"quantity": "the transverse magnetoresistance at 295 K, in 10 T and for a path of 10 nm, in %", "methods_and_checks": ["Plane-wave PAW DFT, on perfect crystals at zero pressure, some of which may really be disordered, or stable only at another pressure or temperature. The main method is r²SCAN. Every method takes the main one's 0 K lattice. The transport is semiclassical, and the scattering isn't calculated: all states are assumed to have equal paths. It's a mean over three axes at right angles, and has no lab check."], "members": [{"member": "ReAl12 (Im-3)", "r²SCAN": 2.6, "PBEsol": 2.8, "LAK": 2.4, "HSE06": 1.9, "r²SCAN with spin–orbit coupling": 2.3}, {"member": "Al6Re (Cmcm)", "note": "In HSE06 the program warned of a possible lower state, with a gap or unpaired spins, though true metals can get that warning too. None was searched for.", "r²SCAN": 1.2, "PBEsol": 1.3, "LAK": 1.2, "HSE06": 0.82, "r²SCAN with spin–orbit coupling": 1.5}], "agreement": {"margin": 0.01, "all methods": {"on_each_member's_sign": {"agree": 2, "disagree": 0}, "on_each_pair's_order": {"agree": 1, "disagree": 0}}, "PBEsol against r²SCAN": {"on_each_member's_sign": {"agree": 2, "disagree": 0}, "on_each_pair's_order": {"agree": 1, "disagree": 0}, "mean_difference": 0.15, "mean_absolute_difference_as_percent_of_the_mean_size": 7.9, "mean_absolute_difference_in_changes_between_members_as_percent_of_their_mean_size": 7.1}, "LAK against r²SCAN": {"on_each_member's_sign": {"agree": 2, "disagree": 0}, "on_each_pair's_order": {"agree": 1, "disagree": 0}, "mean_difference": -0.1, "mean_absolute_difference_as_percent_of_the_mean_size": 5.3, "mean_absolute_difference_in_changes_between_members_as_percent_of_their_mean_size": 14.3}, "HSE06 against r²SCAN": {"on_each_member's_sign": {"agree": 2, "disagree": 0}, "on_each_pair's_order": {"agree": 1, "disagree": 0}, "mean_difference": -0.54, "mean_absolute_difference_as_percent_of_the_mean_size": 28.4, "mean_absolute_difference_in_changes_between_members_as_percent_of_their_mean_size": 22.9}, "r²SCAN with spin–orbit coupling against r²SCAN": {"on_each_member's_sign": {"agree": 2, "disagree": 0}, "on_each_pair's_order": {"agree": 1, "disagree": 0}, "mean_difference": 0.0, "mean_absolute_difference_as_percent_of_the_mean_size": 15.8, "mean_absolute_difference_in_changes_between_members_as_percent_of_their_mean_size": 42.9}}}]}